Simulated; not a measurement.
{"formula": "Gd4Ru6O19", "space_group": "I23", "property": "surface energy and work function", "of": {"face": "(2 1 1)", "terminations": ["O (out of 3 O), with O at 0.79 Å beneath it as cut", "O, with RuO at 0.25 Å, 2 O (out of 3 O) at 0.43 Å and O at 0.59 Å beneath it as cut"]}, "method": {"name": "r²SCAN on a slab", "program": "dft", "known_error": "In our r²SCAN tests on four faces of Fe and Ni, work functions were 0.25 to 1.0 eV too low, and Fe's mean surface energy matched measurement; other magnets' are untested."}, "notes": ["The surface stress is rough: in our test on one face of a metal, it went from 0.8 to 1.9 N/m with the mesh and the thickness.", "The moments are sizes, for each element's outermost atoms, however deep those lie. Each is within a sphere whose radius is about 0.4 of its atom's shortest bond, so a change in that bond at the face changes the value by that alone.", "The cut isn't flat, but goes round some atoms.", "The cut breaks 14.8 Gd–O (2.40 to 2.71 Å), 8.5 Ru–O (1.95 to 1.99 Å) and 2.1 Ru–Ru (2.41 Å) bonds per nm², for the two new faces together.", "The slab's two sides differ, so its energy and stress are their means, and any pair of numbers is in the order of the terminations.", "The slab is bare and stoichiometric. A learned potential (PET-OMat, with Tb for Gd) chose its cut and starting positions, from which r²SCAN relaxed it, with its middle held. A reconstruction may have been missed, and no other thickness was tried.", "The remaining notes are on the crystal's structure and ground state.", "Without a U, r²SCAN can turn an insulating oxide or halide with moments into a metal.", "r²SCAN can give a metal moments that are too large, or that the real one lacks, and can choose the wrong order."], "caution": "Some of these results are doubtful; see the notes after them.", "structure": {"cell": {"a": 8.782}, "sites": [["Gd", "8c", 0.1578, 0.1578, 0.1578], ["Ru", "12e", 0.3627, 0.5, 0], ["O", "2a", 0, 0, 0], ["O", "12d", 0.3202, 0, 0], ["O", "24f", -0.0398, 0.3367, 0.2823]], "relaxed_in": "r²SCAN", "starting_structure": "a guess, made by putting other elements into another crystal's structure, and relaxing or resizing it with learned potentials", "slab": {"atoms": 87, "thickness_A": 10.8, "surface_cell": {"a": 7.61, "b": 12.42, "gamma": 90.0}}}, "values": {"mean_surface_energy_J_per_m2": 1.34, "work_function_eV": [4.35, 5.9], "mean_tensile_surface_stress_averaged_over_directions_N_per_m": 0.5, "outer_atoms_move_out_from_slab_middle_A": [{"O": 0.65}, {"O": 0.04}], "moment_within_spheres_of_topmost_atoms_μB": [{"Gd": 6.85, "Ru": 0.38}, {"Gd": 6.85, "Ru": 0.48}], "their_moment_within_spheres_in_the_crystal_μB": [{"Gd": 6.91, "Ru": 0.78}, {"Gd": 6.91, "Ru": 0.78}]}, "ground_state": {"method": "r²SCAN", "program": "dft", "energy_above_hull_meV_per_atom": 80, "magnetic_order": "ferromagnetic", "kind_of_order_is_decided_in_this_method": false}, "notes_on_the_results": {"notes": ["Relaxing moves O atoms by up to 1.7 Å, so the values are of a face that has rearranged, and may no longer end as it was cut.", "The slab was started in the crystal's magnetic order, and no other was tried, but the spins of some Ru atoms near a face turned over.", "Another cut of this face gives 1.26 J/m², as the mean of its two sides.", "The remaining notes are on the crystal's structure and ground state.", "The crystal's relaxation moved far from the starting structure.", "The magnetic order is undecided, since the lowest states are too close to rank with confidence.", "The ground state leaves out spin–orbit coupling, which is strong on Ru, and can change or remove the moments, and with them the order and any gap."]}, "run_times": {"this_property": ["The learned potential PET-OMat, first guess at the structure, which DFT may not use (29 atoms): 13 s on 4 vCPUs (Intel Xeon).", "The learned potential PET-OMat, screening and relaxations of candidate slabs, 4 runs: from 1.9 min (at most 96 atoms, 1 face) to 3.3 min (at most 143 atoms, 2 faces) on 16 vCPUs (Intel Xeon), summing to 10 min.", "r²SCAN relaxation in a fixed cell, 6 runs (spin-polarised, cell with vacuum): from 11 min (58 atoms, 25 k-points, 11 steps) to 53 min (87 atoms, 15 k-points, 30 steps) on 16 vCPUs (Intel Xeon), summing to 3.0 h.", "r²SCAN single point, 9 runs (spin-polarised): from 5.1 min (29 atoms, 704 k-points) to 21 min (87 atoms, 40 k-points, cell with vacuum) on 16 vCPUs (Intel Xeon), summing to 1.7 h.", "Together these used 77 vCPU-hours.", "These runs were for 6 cuts of its faces together."]}}